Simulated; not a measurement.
{"formula": "MgCo2Ga", "space_group": "P4/mmm", "property": "magnetic ordering temperature, exchange couplings and magnons", "method": {"name": "r²SCAN linear response, with a classical Monte Carlo", "program": "The DFT code and UppASD 6.0.2"}, "notes": ["The spins are turned slightly, with all the electrons free to relax, and the energy is mapped on E = −Σ J e·e over pairs of unit vectors, so a positive J favours parallel spins.", "The response is on a k-mesh of 864 points, with 92 empty bands and a smearing of 0.1 eV.", "The model leaves out anisotropy, which can hold a collinear order against a small gain.", "The Curie–Weiss temperature is much rougher than an ordering temperature, and can have the wrong sign where couplings compete.", "A coupling's neighbours are the number of such pairs that an atom of its first site has, on average.", "The remaining notes are on the crystal's structure and ground state.", "r²SCAN puts the magnetic metals Cr, Fe and Co too low in energy beside many of their compounds, so one that has been made can seem unstable, most of all where that element is among its competing phases.", "r²SCAN can give a metal moments that are too large, or that the real one lacks, and can choose the wrong order."], "caution": "Some of these results are doubtful; see the notes after them.", "values": {"neel_temperature_K": null, "mean_field_temperature_K": null, "curie_weiss_temperature_K": -956, "model_keeps_the_order": false, "magnon_bandwidth_meV": null, "mean_spins_with_what_they_induce_μB": {"Co": 1.12}, "chief_couplings": [{"pair": "Co–Co", "distance_Å": 2.64, "neighbours": 1, "spins": "opposed", "J_meV": -77.7}, {"pair": "Co–Co", "distance_Å": 2.99, "neighbours": 2, "spins": "opposed", "J_meV": -47.8}, {"pair": "Co–Co", "distance_Å": 2.99, "neighbours": 2, "spins": "parallel", "J_meV": 10.0}, {"pair": "Co–Co", "distance_Å": 3.24, "neighbours": 1, "spins": "opposed", "J_meV": -24.5}, {"pair": "Co–Co", "distance_Å": 3.98, "neighbours": 2, "spins": "parallel", "J_meV": -12.7}, {"pair": "Co–Co", "distance_Å": 3.98, "neighbours": 2, "spins": "opposed", "J_meV": -5.3}, {"pair": "Co–Co", "distance_Å": 4.22, "neighbours": 4, "spins": "opposed", "J_meV": -4.6}, {"pair": "Co–Co", "distance_Å": 4.4, "neighbours": 2, "spins": "parallel", "J_meV": -5.4}, {"pair": "Co–Co", "distance_Å": 4.4, "neighbours": 2, "spins": "opposed", "J_meV": -3.4}, {"pair": "Co–Co", "distance_Å": 5.87, "neighbours": 2, "spins": "parallel", "J_meV": -9.4}]}, "structure": {"cell": {"a": 2.985, "c": 5.874}, "sites": [["Mg", "1a", 0, 0, 0], ["Co", "2h", 0.5, 0.5, 0.2756], ["Ga", "1b", 0, 0, 0.5]], "relaxed_in": "r²SCAN", "starting_structure": "a calculated one from the Alexandria database"}, "ground_state": {"method": "r²SCAN", "program": "dft", "energy_above_hull_meV_per_atom": 161, "magnetic_order": "antiferromagnetic"}, "notes_on_the_results": {"notes": ["With all its spins parallel, the crystal lies 54 meV per spin above this order in r²SCAN, which is far less than in the model. So its spins don't follow the model, and none of these values can be relied on.", "In this calculation it is a metal.", "All of one atom's couplings add up to: Co +215 meV. In such a sum each counts as positive where it favours this order. The model fades them out between 7 and 14 Å, and each sum is of the faded ones, though the chief couplings are given whole. Pairs that the crystal's symmetry relates have different couplings in this order, which no Heisenberg model on a rigid lattice would give. One cause may be that the order strains the cell, so that the pairs' lengths differ from those listed by up to 0.06 Å. The couplings are therefore averaged for all but the magnons, and then add up to: Co +105 meV. In the model, parallel spins lie 176 meV per spin above this order, with the structure held.", "Cooled in UppASD, the model ends in a spiral or canted state, 0.29 meV per spin below this order. That gain is 0.5% of the cooled state's energy. In that state the Co–Co pairs at 2.99 Å that are opposed in this order have a mean cosine of +1.00, and the Co–Co pairs at 2.99 Å that are parallel in this order have a mean cosine of −1.00.", "In a classical Monte Carlo (UppASD) the cooled state orders at 76 K, against 409 K in mean field. Since that state isn't the collinear order that was calculated, neither of its temperatures is given as a value. Couplings from small turns may not hold so far from the calculated order, so they suggest only that turning some spins would lower it. Moments this small change their size as they turn, which the model leaves out, so the temperatures may be wrong by a factor of two or more.", "The remaining notes are on the crystal's structure and ground state.", "Another structure of this formula, one built by analogy with a form of MgNi₂Ga, in space group Fm-3m, lies 9 meV per atom below the crystal.", "In its magnetic order, a distortion strains the crystal by up to 2.0%, which is averaged out in the structure that is given."]}, "run_times": {"this_property": ["r²SCAN single point (8 atoms, 160 k-points, spin-polarised, light settings): 9 s on 4 vCPUs (AMD EPYC).", "r²SCAN single point with exchange couplings (8 atoms, 864 k-points, spin-polarised): 20 min on 16 vCPUs (AMD EPYC).", "UppASD, classical Heisenberg Monte Carlo temperature scan with the model's ground state and spin waves (4 spins and 904 couplings per cell, supercells of some thousands of spins): 29 s on 16 vCPUs (Intel Xeon).", "Together these used 5.5 vCPU-hours."]}}